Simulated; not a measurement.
{"formula": "Cu2CdGeSe3S", "space_group": "Cm", "property": "effective masses", "method": {"name": "r²SCAN without spin–orbit coupling or phonons, as the bare bands' conductivity masses, averaged over each edge's carriers at 300 K", "program": "The DFT code and BoltzTraP2 26.3.1"}, "notes": ["A carrier's mass is the harmonic mean over directions.", "The distance to the next band is the least at one k-point, among the states within 0.1 eV of the edge.", "A density-of-states mass gives the effective density of states at 300 K, and can lie under the conductivity mass where a band isn't parabolic.", "The remaining notes are on the crystal's structure and ground state.", "r²SCAN puts Cu's and Ag's filled d levels too high, so such a compound's gap is typically 0.6 to 1.1 eV too narrow, and can close."], "caution": "Some of these results are doubtful; see the notes after them.", "values": {"electron_mass_mₑ": 0.082, "electron_masses_by_direction_mₑ": {"at 13° from the normal to the ab plane": 0.072, "along b": 0.088, "at 13° from a": 0.09}, "electron_density_of_states_mass_mₑ": 0.073, "effective_density_of_conduction_states_at_300_K_per_cm3": 4.9e+17, "conduction_bottom_at": "Γ", "distance_to_the_next_conduction_band_eV": 1.67, "hole_mass_mₑ": 0.75, "hole_masses_by_direction_mₑ": {"normal to the bc plane": 0.44, "along b": 1.1, "along c": 1.3}, "hole_density_of_states_mass_mₑ": 1.4, "effective_density_of_valence_states_at_300_K_per_cm3": 4.1e+19, "valence_top_at": "Γ", "distance_to_the_next_valence_band_eV": 0.0}, "structure": {"cell": {"a": 8.055, "b": 8.073, "c": 6.76, "beta": 126.05}, "sites": [["Cu", "4b", 0, 0.2357, 0], ["Cd", "2a", 0.487, 0, 0.4784], ["Ge", "2a", 0.9992, 0, 0.4829], ["Se", "2a", 0.6307, 0, 0.2104], ["Se", "4b", 0.1312, 0.2314, 0.7571], ["S", "2a", 0.093, 0, 0.224]], "relaxed_in": "r²SCAN", "starting_structure": "a calculated one from the Open Quantum Materials Database"}, "ground_state": {"method": "r²SCAN", "program": "dft", "energy_above_hull_meV_per_atom": 9, "magnetic_order": "none"}, "notes_on_the_results": {"notes": ["The gap of these bands, 0.30 eV, is well under HSE06's with spin–orbit coupling, 0.97, so a light band's mass is probably too light."], "on_the_method": {"known_error": "These bands' gap is far from HSE06's, which our tests don't cover, and a light band's mass can then be off by a factor of two or more."}}, "run_times": {"this_property": ["r²SCAN single point with band energies (8 atoms, 128 k-points, bands at 86 k-points): 21 s on 4 vCPUs (AMD EPYC).", "r²SCAN single point with band energies, 4 runs (8 atoms, 128 k-points): from 15 s (bands at 320 k-points) to 19 s (bands at 266 k-points) on 16 vCPUs (AMD EPYC), summing to 66 s.", "BoltzTraP2, band interpolation and Boltzmann transport (8 atoms, 4 bands, 610 irreducible k-points): 7 s on 4 vCPUs (Intel Xeon).", "Together these used 19 vCPU-minutes."]}}